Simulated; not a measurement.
{"series": "Capture at the (-1/-2) level of Sn_Ga in crystalline InGaZnO₄, with Ga and Zn ordered in rows, alone and with a neighbouring defect", "what_changes": "the neighbour", "about": "These values are gathered from the members' own records, and the series may have further members that aren't given here. A pair of members is compared in the methods that have both. The methods disagree on it if two put it in opposite orders, each by more than any stated margin, and it's otherwise too close to tell if one is within that margin. Signs are counted likewise. A percentage is null where the mean size is within the margin. Agreement between methods doesn't show that they're right.", "quantities": [{"quantity": "the level above the valence band, in eV", "methods_and_checks": ["DFT, in supercells of 120 to 224 sites, with the screened hybrid HSE06, r²SCAN with 1/ε∞ of exact exchange (DD-r²SCAN), the middle-range hybrid HISS and plain r²SCAN. Each has its own band edges and its own curves, along the line between the two charges' minima. A small v is a vacancy. HSE06's levels passed their lab check, missing 55 measured ones, mostly in Si, Ge and GaN, by 0.13 eV on average (10% of the gap), while HISS's and r²SCAN's failed it. HSE06's differences within a host missed by 0.14 eV, nearly their own mean size, its only three in oxides were about 0.4 eV too shallow, and no gate oxide or silicon nitride was checked."], "members": [{"member": "Sn_Ga–v_Ga", "note": "-1 is never the stable charge. Its own record has further notes.", "HSE06": 1.3, "DD-r²SCAN": 1.96, "HISS": 1.85, "r²SCAN": 0.72}, {"member": "Sn_Ga–v_In", "note": "It lies on site 2 of In's 2 kinds (6 O at a mean 2.19 Å in the crystal). Its own record has further notes. The search for starts, in HSE06 or r²SCAN, met a state well under its own lowest Sn_Ga–v_In(-1), at this charge or another, in which the host had rearranged further or another defect had formed. That state wasn't taken as a start. The search for starts, in HSE06 or r²SCAN, met a state well under its own lowest Sn_Ga–v_In(-2), at this charge or another, in which the host had rearranged further or another defect had formed. That state wasn't taken as a start.", "HSE06": 1.22, "DD-r²SCAN": 1.9, "HISS": 1.81, "r²SCAN": 0.46}], "agreement": {"margin": 0.03, "all methods": {"on_each_member's_sign": {"agree": 2, "disagree": 0}, "on_each_pair's_order": {"agree": 1, "disagree": 0}}, "DD-r²SCAN against HSE06": {"on_each_member's_sign": {"agree": 2, "disagree": 0}, "on_each_pair's_order": {"agree": 1, "disagree": 0}, "mean_difference": 0.67, "mean_absolute_difference_as_percent_of_the_mean_size": 53.2, "mean_absolute_difference_in_changes_between_members_as_percent_of_their_mean_size": 25.0}, "HISS against HSE06": {"on_each_member's_sign": {"agree": 2, "disagree": 0}, "on_each_pair's_order": {"agree": 1, "disagree": 0}, "mean_difference": 0.57, "mean_absolute_difference_as_percent_of_the_mean_size": 45.2, "mean_absolute_difference_in_changes_between_members_as_percent_of_their_mean_size": 50.0}, "r²SCAN against HSE06": {"on_each_member's_sign": {"agree": 2, "disagree": 0}, "on_each_pair's_order": {"agree": 1, "disagree": 0}, "mean_difference": -0.67, "mean_absolute_difference_as_percent_of_the_mean_size": 53.2, "mean_absolute_difference_in_changes_between_members_as_percent_of_their_mean_size": 225.0}}}, {"quantity": "the mean of the two charges' relaxation energies, in eV", "methods_and_checks": ["DFT, in supercells of 120 to 224 sites, with the screened hybrid HSE06, r²SCAN with 1/ε∞ of exact exchange (DD-r²SCAN), the middle-range hybrid HISS and plain r²SCAN. Each has its own band edges and its own curves, along the line between the two charges' minima. A small v is a vacancy. These missed their lab check: 20 in HSE06, mostly in GaN, were too large by 0.17 eV on average (53% of their mean), as an offset and not a factor, though changes within a host were good to 28%."], "members": [{"member": "Sn_Ga–v_Ga", "note": "-1 is never the stable charge. Its own record has further notes.", "HSE06": 0.96, "DD-r²SCAN": 1.19, "HISS": 1.3}, {"member": "Sn_Ga–v_In", "note": "It lies on site 2 of In's 2 kinds (6 O at a mean 2.19 Å in the crystal). Its own record has further notes. HSE06's rests on an extended curve.", "HSE06": 1.12, "DD-r²SCAN": 1.23, "HISS": 1.32, "r²SCAN": 0.38}]}, {"quantity": "the classical barrier to capturing an electron, in eV, where the level is in the gap and the curves give one under 2.5", "methods_and_checks": ["DFT, in supercells of 120 to 224 sites, with the screened hybrid HSE06, r²SCAN with 1/ε∞ of exact exchange (DD-r²SCAN), the middle-range hybrid HISS and plain r²SCAN. Each has its own band edges and its own curves, along the line between the two charges' minima. A small v is a vacancy. These missed their lab check: half of 16 in HSE06 were 0.12 to 2.3 eV where the measured activation energy is under 0.09, so a high one doesn't show that the real capture is slow."], "members": [{"member": "Sn_Ga–v_Ga", "note": "-1 is never the stable charge. Its own record has further notes.", "HSE06": 0.05}, {"member": "Sn_Ga–v_In", "note": "It lies on site 2 of In's 2 kinds (6 O at a mean 2.19 Å in the crystal). Its own record has further notes.", "HSE06": 0.07}]}, {"quantity": "the classical barrier to capturing a hole, in eV, where the level is in the gap and the curves give one under 2.5", "methods_and_checks": ["DFT, in supercells of 120 to 224 sites, with the screened hybrid HSE06, r²SCAN with 1/ε∞ of exact exchange (DD-r²SCAN), the middle-range hybrid HISS and plain r²SCAN. Each has its own band edges and its own curves, along the line between the two charges' minima. A small v is a vacancy. These missed their lab check: half of 16 in HSE06 were 0.12 to 2.3 eV where the measured activation energy is under 0.09, so a high one doesn't show that the real capture is slow."], "members": [{"member": "Sn_Ga–v_Ga", "note": "-1 is never the stable charge. Its own record has further notes. HSE06's, HISS's and r²SCAN's rest on an extended curve.", "HSE06": 0.09, "r²SCAN": 0.07}, {"member": "Sn_Ga–v_In", "note": "It lies on site 2 of In's 2 kinds (6 O at a mean 2.19 Å in the crystal). Its own record has further notes. HSE06's, DD-r²SCAN's, HISS's and r²SCAN's rest on an extended curve.", "HSE06": 0.01, "HISS": 0.07, "r²SCAN": 0.01}]}]}